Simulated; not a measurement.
{"material": "amorphous SiO₂/largely crystalline HfO₂ with an oxide layer of 50% La and 50% Lu, at 3.6×10¹⁴ cations/cm²", "family": "thinner and thicker dipole layers between amorphous silica and largely crystalline hafnia", "design": {"dopant": "Lu", "codopant": "La", "share": 50, "cations": 4}, "added_cations_1e14_per_cm2": {"La": 1.81, "Lu": 1.81}, "method": "Learned potentials made this structure. NEP89 quenched the two films, and PET-MAD relaxed them, and then, with every mass set to 25 u, melted the middle of the stack at 5000 K, held it at 3200 K for 4.5 ps, cooled it to 1400 K in 9 ps and then to 100 K, and relaxed it. r²SCAN at 500 eV (PAW, Γ point, dipole correction) then relaxed it for up to 12 steps, towards 0.12 eV/Å. Atoms tagged 0 stayed where the potentials put them, and those tagged 2 moved as one body. The undoped stacks' and crystalline oxides' values were calculated beforehand in the DFT code, with the same PAW files. A threshold shift is the vacuum step of a blank, which is the same stack with a layer of HfO₂, less this stack's. The blank's layer has as many cations as this one. What HSE06 adds to the blank is taken from a blank with eight. No cell was tested for whether bonds still join the silica to the hafnia.", "check_against_measurements": "At this dose the method failed its check. With La, Al and Y, mean shifts from the blank were 0.165 V off, where predicting no shift gives 0.166, though the three came out in the measured order. From the stack with no layer, which wasn't the check's zero, they were 0.05 V off. The measured values were interpolated or scaled from other doses, and the other elements and quantities are unchecked at this one. Measured with La alone, in other stacks: −55 mV for each 10¹⁴/cm² (Suarez-Segovia et al., IEEE Electron Device Letters), and −0.35 V from a cap of unknown dose (Sato et al., VLSI Symposium 2008). No measured shift was compared for Lu.", "limits": "There is no silicon channel, gate metal or fixed charge, and the layer was put at the interface by hand. The potentials have no explicit long-range electrostatics. PET-MAD's energies favour large dipoles more than r²SCAN's do, so it probably exaggerates differences between layers. The slab's free faces can set its gap. The melt's height is fixed by an assumed volume for each oxide, which the added thickness mostly repeats.", "note": "This is one small glass. Its step scatters from glass to glass by 0.6 to 1.2 V, depending on the layer, so only the mean of many is a prediction. A state's shares are as the DFT code divides it among the atoms, and another division would give other shares.", "zero_of_the_shifts": "The blank only adds HfO₂ to HfO₂, which should shift nothing, yet its vacuum step lies 0.21 ± 0.05 V from that of the stack with no layer, for an unknown cause. So the zero of these shifts is unsure by about that much, and those from the blank were mostly more negative than the measured ones.", "threshold_shift_of_all_cells_V": {"mean": -0.319, "standard_error": 0.07, "cells": 128, "mean_from_the_stack_with_no_layer": -0.106}, "r2SCAN": {"vacuum_step_hafnia_less_silica_eV": -1.382, "slab_gap_eV": 4.144, "highest_filled_state_shares": {"Si": 0.02, "O": 0.93, "Hf": 0.0, "Lu": 0.02, "La": 0.03}, "lowest_empty_state_shares": {"Si": 0.01, "O": 0.45, "Hf": 0.53, "Lu": 0.01, "La": 0.01}, "threshold_shift_V": -0.31, "largest_force_left_eV_per_angstrom": 0.108, "dopants": {"La": {"effective_coordination_number": 6.29, "oxygen_bond_angstrom": 2.483, "share_of_its_oxygens_on_Si": 0.46, "share_of_its_oxygens_on_Hf": 0.85}, "Lu": {"effective_coordination_number": 5.22, "oxygen_bond_angstrom": 2.203, "share_of_its_oxygens_on_Si": 0.36, "share_of_its_oxygens_on_Hf": 0.82}}, "Si_O_Si_bridges": 40, "oxygens_on_one_Si": 16, "O_O_bonds": 0}, "structure_from_the_learned_potentials": {"cell_angstrom": [10.5, 10.5, 28.0], "elements": "Si Si O O O Si O Si Si O O Si O O Si O O O O O O Si O O Si Si Si Si O O O Si O O O O Si O Si O O O O O Si O O O Si O O Si O Si O O Si O O O Si O Si O O O O O Si O Si O Hf O Hf O O O O O O O O O Hf Hf Hf Hf O O O O O O O Hf Hf Hf O O O O O Hf Hf O O O O Hf O Hf O O O Hf O Hf Hf O Hf O O Hf O O O O Hf Hf Hf O Hf O O O O O Hf O Hf O O O Lu La O O O O La O O Lu", "tags": "1101001110111000010010110100001001100010000000110111110001011111001110111111111111212121212221121122212222212222121221221212122121211121211112221111111111", "positions_angstrom": [[0.048, 4.091, 12.497], [5.71, 7.521, 9.651], [6.332, 1.3, 5.355], [7.466, 10.376, 14.486], [5.314, 8.679, 8.562], [4.929, 1.329, 6.208], [4.834, 2.423, 14.835], [7.98, 4.206, 10.782], [2.142, 10.104, 13.827], [9.841, 3.925, 7.082], [6.971, 5.123, 11.721], [8.339, 1.328, 11.289], [3.707, 4.733, 12.666], [1.359, 10.039, 5.601], [8.41, 9.022, 7.549], [3.289, 8.158, 5.782], [5.456, 6.79, 6.578], [8.893, 8.826, 11.636], [3.045, 9.826, 7.794], [9.927, 9.384, 7.12], [4.53, 6.573, 10.155], [8.284, 3.799, 7.543], [1.94, 1.029, 10.459], [2.445, 1.069, 14.59], [10.483, 0.13, 6.246], [9.592, 0.061, 16.372], [7.74, 1.018, 6.129], [6.879, 6.454, 7.272], [4.402, 2.863, 6.288], [0.426, 1.409, 7.116], [0.769, 2.812, 11.828], [3.821, 6.833, 6.561], [3.861, 0.31, 5.518], [4.206, 1.921, 11.773], [7.228, 2.715, 14.254], [8.003, 7.577, 6.944], [0.567, 2.962, 7.508], [3.082, 6.84, 8.039], [0.662, 2.002, 10.435], [7.867, 2.301, 7.116], [8.279, 9.181, 9.141], [9.19, 0.723, 5.375], [6.716, 6.516, 8.892], [3.444, 5.372, 5.934], [4.472, 10.071, 8.568], [1.948, 3.514, 6.933], [7.497, 2.711, 11.297], [4.216, 10.387, 10.113], [2.856, 9.693, 6.164], [2.534, 8.985, 14.954], [8.832, 1.043, 12.837], [3.436, 5.795, 9.24], [6.475, 8.201, 10.892], [3.716, 1.484, 15.502], [8.104, 3.951, 9.135], [0.556, 2.949, 9.126], [3.469, 4.04, 6.884], [0.529, 0.074, 17.111], [7.447, 10.14, 6.911], [0.596, 9.925, 13.402], [8.063, 1.382, 14.278], [3.044, 10.156, 12.484], [2.545, 5.649, 11.991], [9.434, 4.564, 11.39], [3.98, 4.497, 8.389], [5.157, 0.792, 7.742], [2.344, 5.412, 10.359], [9.688, 1.258, 10.422], [3.358, 0.686, 11.244], [7.414, 4.981, 6.847], [7.728, 9.194, 10.631], [4.143, 0.152, 16.384], [7.737, 6.643, 18.482], [6.191, 5.428, 17.732], [7.524, 1.694, 18.479], [8.086, 5.223, 15.378], [8.334, 0.139, 17.376], [2.324, 5.461, 18.535], [9.925, 3.72, 13.94], [8.979, 7.312, 13.831], [4.005, 5.065, 16.552], [9.445, 2.257, 19.025], [2.418, 9.547, 22.637], [5.788, 2.731, 18.961], [2.416, 2.863, 21.111], [2.228, 4.141, 17.087], [5.916, 8.111, 21.117], [9.248, 9.333, 13.491], [4.166, 6.708, 20.631], [7.743, 3.055, 16.932], [9.418, 9.543, 22.642], [7.666, 9.23, 20.824], [2.416, 1.486, 22.584], [9.445, 7.817, 19.069], [9.487, 5.603, 17.784], [4.168, 0.197, 22.209], [2.432, 9.126, 17.114], [9.62, 3.766, 15.896], [2.417, 6.737, 22.587], [0.667, 9.23, 20.821], [0.67, 6.709, 20.63], [7.246, 0.222, 10.898], [0.666, 3.98, 20.819], [5.917, 2.863, 21.111], [7.668, 0.196, 22.21], [2.414, 4.295, 22.638], [7.665, 6.71, 20.631], [5.763, 4.99, 14.344], [4.166, 1.459, 20.627], [7.667, 5.446, 22.21], [0.669, 1.458, 20.626], [9.417, 2.862, 21.111], [0.582, 2.821, 17.015], [5.918, 4.291, 22.64], [5.938, 0.311, 18.268], [4.166, 5.447, 22.212], [7.668, 1.458, 20.627], [7.288, 6.157, 13.595], [0.668, 5.446, 22.209], [9.417, 6.733, 22.584], [0.838, 1.525, 18.547], [4.167, 3.981, 20.823], [4.099, 7.877, 16.866], [9.417, 8.112, 21.115], [2.394, 2.769, 18.996], [4.17, 9.233, 20.82], [9.417, 1.482, 22.58], [9.584, 9.196, 15.536], [2.418, 8.113, 21.114], [4.219, 1.334, 18.481], [0.668, 0.197, 22.207], [2.548, 0.157, 18.537], [4.3, 6.504, 18.306], [9.359, 1.419, 15.373], [5.916, 9.541, 22.645], [0.917, 7.758, 16.901], [9.418, 4.293, 22.638], [2.463, 7.956, 18.923], [6.201, 4.166, 16.091], [3.382, 2.41, 16.826], [0.63, 6.706, 18.565], [5.918, 1.481, 22.579], [7.668, 3.981, 20.821], [5.914, 6.732, 22.586], [9.633, 7.001, 15.854], [6.288, 9.293, 16.42], [2.85, 7.13, 12.526], [6.112, 7.58, 14.161], [0.769, 5.084, 15.969], [5.914, 7.699, 18.949], [3.896, 6.784, 14.432], [7.81, 7.649, 16.817], [1.102, 5.275, 12.671], [5.274, 3.308, 12.846]]}, "structure_after_r2SCAN": {"cell_angstrom": [10.5, 10.5, 28.0], "elements": "Si Si O O O Si O Si Si O O Si O O Si O O O O O O Si O O Si Si Si Si O O O Si O O O O Si O Si O O O O O Si O O O Si O O Si O Si O O Si O O O Si O Si O O O O O Si O Si O Hf O Hf O O O O O O O O O Hf Hf Hf Hf O O O O O O O Hf Hf Hf O O O O O Hf Hf O O O O Hf O Hf O O O Hf O Hf Hf O Hf O O Hf O O O O Hf Hf Hf O Hf O O O O O Hf O Hf O O O Lu La O O O O La O O Lu", "tags": "1101001110111000010010110100001001100010000000110111110001011111001110111111111111212121212221121122212222212222121221221212122121211121211112221111111111", "positions_angstrom": [[0.043, 4.005, 12.534], [5.702, 7.514, 9.647], [6.332, 1.3, 5.355], [7.557, 10.33, 14.384], [5.314, 8.679, 8.562], [4.929, 1.329, 6.208], [4.863, 2.477, 14.599], [7.945, 4.182, 10.76], [2.194, 10.098, 13.76], [9.841, 3.925, 7.082], [6.924, 5.141, 11.605], [8.288, 1.333, 11.246], [3.658, 4.788, 12.574], [1.359, 10.039, 5.601], [8.41, 9.022, 7.549], [3.289, 8.158, 5.782], [5.456, 6.79, 6.578], [8.916, 8.824, 11.568], [3.045, 9.826, 7.794], [9.927, 9.384, 7.12], [4.521, 6.562, 10.151], [8.284, 3.799, 7.543], [1.858, 0.943, 10.412], [2.53, 1.044, 14.524], [10.483, 0.13, 6.246], [9.689, -0.066, 16.255], [7.74, 1.018, 6.129], [6.879, 6.454, 7.272], [4.402, 2.863, 6.288], [0.426, 1.409, 7.116], [0.749, 2.745, 11.815], [3.821, 6.833, 6.561], [3.861, 0.31, 5.518], [4.071, 1.997, 11.646], [7.298, 2.67, 14.267], [8.003, 7.577, 6.944], [0.567, 2.962, 7.508], [3.082, 6.84, 8.039], [0.617, 1.966, 10.406], [7.867, 2.301, 7.116], [8.279, 9.181, 9.141], [9.19, 0.723, 5.375], [6.716, 6.516, 8.892], [3.444, 5.372, 5.934], [4.472, 10.071, 8.568], [1.948, 3.514, 6.933], [7.396, 2.696, 11.25], [4.219, 10.401, 10.098], [2.856, 9.693, 6.164], [2.585, 8.956, 14.86], [8.868, 1.082, 12.76], [3.42, 5.796, 9.232], [6.466, 8.184, 10.896], [3.876, 1.441, 15.333], [8.104, 3.951, 9.135], [0.556, 2.949, 9.126], [3.469, 4.04, 6.884], [0.634, -0.061, 16.973], [7.447, 10.14, 6.911], [0.645, 9.965, 13.334], [8.15, 1.347, 14.232], [3.097, 10.143, 12.42], [2.454, 5.682, 11.937], [9.356, 4.459, 11.493], [3.98, 4.497, 8.389], [5.157, 0.792, 7.742], [2.28, 5.448, 10.308], [9.61, 1.289, 10.339], [3.302, 0.688, 11.179], [7.414, 4.981, 6.847], [7.712, 9.186, 10.618], [4.427, 0.128, 16.136], [7.828, 6.438, 18.308], [6.272, 5.269, 17.543], [7.655, 1.557, 18.329], [8.132, 5.162, 15.206], [8.456, -0.013, 17.28], [2.502, 5.29, 18.429], [10.034, 3.649, 14.013], [9.06, 7.273, 13.679], [4.095, 5.003, 16.344], [9.587, 2.132, 18.837], [2.552, 9.354, 22.454], [5.912, 2.58, 18.794], [2.55, 2.669, 20.928], [2.401, 4.024, 16.947], [6.049, 7.918, 20.934], [9.313, 9.318, 13.403], [4.3, 6.515, 20.448], [7.849, 2.962, 16.825], [9.551, 9.35, 22.459], [7.8, 9.037, 20.641], [2.549, 1.293, 22.401], [9.584, 7.557, 18.887], [9.519, 5.334, 17.598], [4.302, 0.004, 22.026], [2.491, 8.974, 16.981], [9.716, 3.718, 15.982], [2.55, 6.544, 22.404], [0.8, 9.037, 20.638], [0.803, 6.516, 20.447], [7.208, 0.201, 10.904], [0.8, 3.787, 20.636], [6.05, 2.67, 20.928], [7.801, 0.003, 22.027], [2.548, 4.102, 22.455], [7.799, 6.517, 20.448], [5.812, 4.969, 14.149], [4.299, 1.266, 20.444], [7.801, 5.253, 22.027], [0.803, 1.265, 20.443], [9.55, 2.669, 20.928], [0.752, 2.7, 16.859], [6.052, 4.098, 22.457], [6.081, 0.153, 18.16], [4.3, 5.253, 22.029], [7.802, 1.265, 20.444], [7.359, 6.143, 13.484], [0.801, 5.253, 22.026], [9.551, 6.54, 22.401], [0.989, 1.39, 18.374], [4.301, 3.788, 20.64], [4.197, 7.776, 16.707], [9.55, 7.919, 20.932], [2.54, 2.606, 18.829], [4.304, 9.04, 20.637], [9.55, 1.289, 22.397], [9.656, 9.074, 15.417], [2.552, 7.92, 20.931], [4.384, 1.188, 18.3], [0.801, 0.004, 22.024], [2.704, 0.021, 18.322], [4.432, 6.356, 18.116], [9.456, 1.293, 15.294], [6.05, 9.347, 22.462], [0.979, 7.654, 16.766], [9.551, 4.1, 22.455], [2.543, 7.784, 18.754], [6.321, 4.039, 15.831], [3.589, 2.328, 16.689], [0.762, 6.485, 18.357], [6.052, 1.288, 22.396], [7.801, 3.788, 20.638], [6.048, 6.539, 22.403], [9.731, 6.893, 15.668], [6.411, 9.141, 16.307], [2.735, 7.155, 12.489], [6.196, 7.564, 14.077], [0.91, 5.076, 16.01], [6.04, 7.531, 18.767], [3.98, 6.747, 14.296], [7.948, 7.491, 16.687], [1.046, 5.242, 12.626], [5.238, 3.373, 12.628]]}, "run_times": ["melt and quench of 2 cells with the learned potential PET-MAD, 64 runs (154 atoms): 2,233 to 4,545 s each on 4 vCPUs (AMD EPYC, Intel Xeon).", "r²SCAN relaxation, 128 runs (154 atoms): 103 to 852 s each on 16 vCPUs (AMD EPYC, Intel Xeon).", "HSE06 single point, 4 runs (154 atoms): 422 to 694 s each on 16 vCPUs (AMD EPYC)."]}